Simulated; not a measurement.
{"formula": "Li4Dy3ScSe8", "space_group": "R-3m", "property": "relaxed structure and formation energy", "method": {"name": "r²SCAN", "program": "our DFT code", "known_error": "On compounds of trivalent lanthanides with 4f in the core in our tests, it missed measured volumes by 1.5% and five formation enthalpies by 0.1 eV per atom on average. Its competing phases and elements may have used any of our builds. Put on one zero, their energies agreed within 0.13 meV per atom in nine of ten, but about one magnetic run in fifty ended in another state."}, "notes": ["A learned potential took the relaxation's first steps, and DFT finished it. No distortion of lower symmetry was looked for, except any that an order of spins or orbitals brings, so the crystal may be unstable against one.", "The hull is built from a list of measured and predicted phases of these elements, in the same method. Most of those were relaxed by a learned potential and then loosely by DFT, which in a few left the potential's cell as it was.", "A label such as Li1 counts that element's sites, in the structure's order.", "The formation energy is relative to bcc Li, hcp Dy (taken without spin, though weak 5d moments would lower that metal by about 20 meV per atom in r²SCAN with 4f frozen), hcp Sc (ferromagnetic in r²SCAN, unlike the real metal; the moments lower that metal by about 40 meV per Sc atom) and trigonal Se.", "Our list of phases has no other structure of this formula, so none was compared.", "Dy is calculated as trivalent, with its 4f electrons held in the core, so their moment and levels are left out. Its PAW file is pslibrary's, regenerated with an added f projector that was set by agreement with VASP.", "Holding 4f in the core leaves false steps in formation energy from one lanthanide to the next. The energy above the hull mostly cancels these steps. A frozen 4f shell overstates the lanthanides' contraction. In our r²SCAN tests against measured cells, insulators' volumes were typically 2% too large with Pr or Nd and 1 to 2% too small with Dy to Tm, against 0.5% too large with Y, La or Lu.", "The gap in r²SCAN is typically 20 to 30% too narrow, by our tests."], "caution": "Some of these results are doubtful; see the notes after them.", "structure": {"cell": {"a": 8.016, "c": 19.398}, "sites": [["Li", "3a", 0, 0, 0], ["Li", "9e", 0.5, 0, 0], ["Dy", "9d", 0.5, 0, 0.5], ["Sc", "3b", 0, 0, 0.5], ["Se", "6c", 0, 0, 0.2511], ["Se", "18h", 0.1615, 0.8385, 0.5824]], "relaxed_in": "r²SCAN", "before_relaxation": {"source": "a calculated one from the Alexandria database", "space_group": "R-3m", "cell": {"a": 8.042, "c": 19.438}, "sites": [["Li", "3a", 0, 0, 0], ["Li", "9e", 0.5, 0, 0], ["Dy", "9d", 0.5, 0, 0.5], ["Sc", "3b", 0, 0, 0.5], ["Se", "6c", 0, 0, 0.2517], ["Se", "18h", 0.1613, 0.8387, 0.5829]]}}, "values": {"formation_energy_eV_per_atom": -1.923, "energy_above_hull_meV_per_atom": 7, "band_gap_eV": 1.76, "density_g_per_cm3": 5.5, "volume_Å3_per_atom": 22.49, "magnetic_order_without_4f_moments": "none", "dimensions_of_bonding": 3, "is_polar": false, "nearest_neighbours_Å": {"Sc–Se": 2.75, "Li–Se": 2.8, "Dy–Se": 2.83}, "neighbours": {"Li1": "6 Se at 2.89 Å [LiSe₆ octahedron]", "Li2": "6 Se (4 at 2.80 and 2 at 2.81 Å) [LiSe₆ octahedron]", "Dy": "6 Se (2 at 2.83 and 4 at 2.84 Å) [DySe₆ octahedron, angles 87 to 93°]", "Sc": "6 Se at 2.75 Å [ScSe₆ octahedron]", "Se1": "3 Li at 2.81 Å and 3 Dy at 2.83 Å", "Se2": "1 Sc at 2.75 Å, 3 Li (2 at 2.80 and 1 at 2.89 Å) and 2 Dy at 2.84 Å"}, "shortest_distances_of_other_pairs_Å": {"Li–Dy": 3.98, "Li–Sc": 3.98}, "lowest_mixture_of_other_formulas": [{"formula": "LiDySe2", "space_group": "R-3m", "share_of_atoms": 0.75, "formation_energy_eV_per_atom": -1.963, "structure_is_from": "the Materials Project"}, {"formula": "LiScSe2", "space_group": "R-3m", "share_of_atoms": 0.25, "formation_energy_eV_per_atom": -1.831, "structure_is_by_analogy": true}], "energy_above_that_mixture_meV_per_atom": 7}, "notes_on_the_results": {"notes": ["Through its 6 Se, Li1 shares edges with 6 Li and 6 Dy, and corners with 6 Sc. Through its 6 Se, Li2 shares edges with 6 Li, 4 Dy and 2 Sc, and corners with 6 Dy. Through its 6 Se, Dy shares edges with 6 Li, 4 Dy and 2 Sc, and corners with 6 Li. Through its 6 Se, Sc shares edges with 6 Li and 6 Dy, and corners with 6 Li.", "No moments survive from a start with parallel spins.", "Whether the band gap is direct is left open, since the calculated cell is nearly 4 copies of a smaller one, whose bands it folds together."]}, "run_times": {"relaxation_and_ground_state": ["The learned potential PET-OMat, first guess at the structure, which DFT may not use (16 atoms): 12 s on 4 vCPUs (AMD EPYC).", "Our DFT code, r²SCAN single point, 2 runs (16 atoms): 21 s (3×3×3 k-mesh, spin-polarised) and 27 s (5×5×5 k-mesh) on 4 vCPUs (Intel Xeon).", "Our DFT code, r²SCAN relaxation (16 atoms, 3×3×3 k-mesh, 6 steps): 25 s on 4 vCPUs (Intel Xeon).", "Our DFT code, r²SCAN single point with band energies (16 atoms, 3×3×3 k-mesh, bands at 42 k-points): 10 s on 16 vCPUs (Intel Xeon).", "Our DFT code, r²SCAN single point with band energies, 3 runs (16 atoms, 3×3×3 k-mesh): from 12 s (bands at 3 k-points) to 18 s (bands at 15 k-points) on 4 vCPUs (Intel Xeon), summing to 47 s.", "Together these used 11 vCPU-minutes."]}}